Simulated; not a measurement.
{"formula": "Ba3(BO3)2", "space_group": "R-3c", "property": "lattice thermal conductivity", "of": {"temperature_K": 600}, "method": {"name": "the phonons' Boltzmann equation by relaxation times, with three-phonon and isotope scattering, and wave-like tunnelling between branches, on forces from r²SCAN", "program": "The DFT code and phono3py 4.13, with our own scripts for the force constants", "known_error": "In our tests near 300 K, some in PBEsol, crystals that were too anharmonic for this method or had imaginary modes came out at 0.3 to 4 times the measured value."}, "notes": ["The crystal is taken as perfectly ordered, and any mixing of its elements on one kind of site, as in a solid solution, would usually lower the conductivity, and greatly if their masses differ widely.", "Wavevectors q are in the reciprocal axes of the conventional cell.", "The remaining notes are on the crystal's structure and ground state.", "The gap in r²SCAN is typically 20 to 30% too narrow, by our tests."], "caution": "Some of these results are doubtful; see the notes after them.", "values": {"conductivity_W_per_m_K": null}, "structure": {"cell": {"a": 9.518, "c": 13.515}, "sites": [["Ba", "18e", 0.3487, 0, 0.25], ["B", "12c", 0, 0, 0.114], ["O", "36f", 0.0059, 0.1491, 0.3864]], "relaxed_in": "r²SCAN", "starting_structure": "a calculated one from the Materials Project"}, "ground_state": {"method": "r²SCAN", "program": "dft", "energy_above_hull_meV_per_atom": 7, "magnetic_order": "none"}, "notes_on_the_results": {"notes": ["The conductivity isn't settled, since the fitted force constants give imaginary phonons, among them one of 12i cm⁻¹ at q = (1/6, 1/6, 0) (in the Brillouin zone of R-3c), with 75% of its kinetic energy on Ba and 21% on O, so the crystal may be unstable at 0 K in this method, though the error from the fit or the k-points can be as large in a soft mode.", "With the imaginary modes simply left out, phono3py gives 0.77 W/(m K) at 600 K, as a mean over directions, with principal values from 0.63 to 0.84. That is by relaxation times and tunnelling, and without four-phonon scattering. It may be far off, and counts as no value. In our test in DFT, five real crystals with modes of up to 110i cm⁻¹ came out at 0.3 to 1.9 times their measured conductivities.", "Its harmonic spectrum, by frozen waves, leaves it unsettled whether any mode is imaginary. The lowest came out at 10i cm⁻¹ at q = (1/5, 1/5, 0).", "The remaining notes are on the crystal's structure and ground state.", "The crystal lies 7 meV per atom above another structure of this formula, one from our own calculations in space group C2/c."]}, "run_times": {"this_property": ["Drawing of randomly displaced supercells: 2 s on 4 vCPUs (Intel Xeon).", "r²SCAN single point, 68 runs: from 5 s (66 atoms, 4 k-points) to 30 s (110 atoms, 4 k-points) on 16 vCPUs (AMD EPYC), summing to 15 min.", "r²SCAN DFPT permittivity and Born charges with their ground state (22 atoms, 32 k-points, further k-points of its own for the field's response): 12 s on 16 vCPUs (AMD EPYC).", "phono3py, harmonic phonons, after a fit of force constants to given forces (22 atoms, 375 q-points): 61 s on 16 vCPUs (AMD EPYC).", "phono3py, phonon Boltzmann transport by relaxation times with three-phonon scattering, after a fit of force constants to given forces (22 atoms, 375 q-points): 2.8 min on 16 vCPUs (AMD EPYC).", "Together these used 5.1 vCPU-hours."]}}